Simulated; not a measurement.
{"formula": "Ni3CoS4", "space_group": "P-43m", "property": "band gap", "method": {"name": "HSE06, without phonons or spin–orbit coupling", "program": "dft", "known_error": "In our tests HSE06 left no gap in two magnets that are measured to have one of about 1 eV or more."}, "notes": ["The calculation keeps the crystal's symmetry, so it could miss a gap that needs orbitals or charges to order, or atoms to pair.", "The remaining notes are on the crystal's structure and ground state.", "Without a U, r²SCAN can turn an insulating sulfide or selenide with moments into a metal, as r²SCAN did GaV₄S₈ in our tests, though most such metals had no gap in HSE06 either.", "r²SCAN can give a metal moments that are too large, or that the real one lacks, and can choose the wrong order."], "values": {"band_gap_eV": 0.0}, "structure": {"cell": {"a": 5.086}, "sites": [["Ni", "3c", 0, 0.5, 0.5], ["Co", "1b", 0.5, 0.5, 0.5], ["S", "4e", 0.2523, 0.2523, 0.2523]], "relaxed_in": "r²SCAN", "starting_structure": "a calculated one from the Alexandria database"}, "ground_state": {"method": "r²SCAN", "program": "dft", "energy_above_hull_meV_per_atom": 80, "band_gap_eV": 0.0, "magnetic_order": "ferromagnetic"}, "notes_on_the_results": {"notes": ["It isn't counted as a half-metal in HSE06: the minority spin has a gap of 0.13 eV, but the Fermi level lies at or beyond its lower edge."]}, "run_times": {"this_property": ["HSE06 single point with band energies, 2 runs (8 atoms, 108 k-points, bands at 6 k-points, spin-polarised): 35 to 46 s each on 16 vCPUs (AMD EPYC).", "PBEsol+U single point, 4 runs (8 atoms, 3×3×3 k-mesh, spin-polarised): 5 to 7 s each on 4 vCPUs (AMD EPYC), summing to 25 s.", "PBEsol+U search for the lowest filling of the orbitals (8 atoms, 3×3×3 k-mesh, spin-polarised, light settings): 8 s on 4 vCPUs (AMD EPYC).", "Together these used 24 vCPU-minutes."]}}